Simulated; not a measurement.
{"fragment": "HI", "formula": "HI", "face": "IrAl(110)", "about": "Part of a network of reactions for the thermal atomic layer deposition of IrAl on itself. The slab was cut from the crystal at rev-vdW-DF2's lattice (a = 3.006 Å), and is 6.5 Å thick, with its lowest 50% of atoms held and Al and Ir outermost. In rev-vdW-DF2 it had the lowest surface energy, by only 1 to 3%, of 8 endings of 5 low-index faces that aren't polar, each in its smallest cell, at chemical potentials midway between those of the film's equilibria with its two neighbouring solids. In rev-vdW-DF2's tests of this slab with Cl, CO and an adatom, a finer k-mesh than the energies' moved an energy of adsorption by up to 0.04 eV (2.2%), a wider cell (where the site was the same) by 0.02 eV (1.0%), and more held layers by 0.08 eV (4.1%), where the percentages are of those energies' mean size.", "method": "Plane-wave PAW DFT. rev-vdW-DF2 made the structures and vibrations, from starts that learned potentials proposed, and r²SCAN+rVV10, optB88-vdW and RPBE are single points on those structures. optB88-vdW is close kin to rev-vdW-DF2, so their agreement shows little, and RPBE has no dispersion, so it binds large fragments too weakly. A star marks what is adsorbed. Each fragment is alone in its cell on a clean face, where a film that grows is crowded and rough. Energies are electronic, with no zero-point energy unless they say so. The slab is Al32Ir32, with its lowest 32 atoms held, in a cell of 1.02 nm² by 22.5 Å, with a dipole correction. Its k-mesh is 2×2 shifted for structures and 3×3 for energies, which are extrapolated from a Gaussian smearing of 0.2 eV. Each energy had a search for lower electronic states. rev-vdW-DF2's also tested for a magnet, and the other methods have spin only where it found one. Free molecules and solids were relaxed in rev-vdW-DF2 too, in cells and meshes of their own, and each method has one cutoff for them and the slab. Atoms count as bonded within 1.22 times the sum of their covalent radii plus 0.1 Å, and hollows of different stacking aren't told apart. Wavenumbers are with the slab held still, so by the reduced mass the stretch of a bond to one of its atoms is too low, by up to about half where that atom is much the lighter.", "search": "The learned potential PET-MAD relaxed 32 starts, which were made by docking it at random sites. It then tried 16 changes to the lowest. Another learned potential relaxed 48 more starts. DFT relaxed 4 of the proposed structures.", "known_errors": ["Against 9 binding energies of H, O and small molecules on Ru, Rh and Ir, derived from measurements, the mean absolute error was 0.33 eV (29% of the mean size) in rev-vdW-DF2, 0.49 (43%) in r²SCAN+rVV10, 0.33 (29%) in optB88-vdW and 0.29 (25%) in RPBE. In rev-vdW-DF2, all of them were too strong. RPBE's error is mostly that of NH₃ and two alkanes, which it binds too weakly or not at all. In rev-vdW-DF2, 7 differences between them of over 0.2 eV (0.61 on average) were 25% off, and 100% had the right sign. So rev-vdW-DF2 missed our pass mark (0.2 eV and 25%, with differences under 50% off and 85% right in sign). Trends between faces are barely tested. No measured case had a halogen, a precursor or a large ligand, or was on Mo or a compound.", "A random 75 early fragments were searched again, about three times as hard and from another seed. In rev-vdW-DF2 that found a state over 0.1 eV lower (3% of a mean formation energy) in 6 of them, by at most 0.8 eV. The larger ones among them had had about 50 to 65 starts on PET-MAD, where later ones have 112."], "first_starts_that_became_something_else_on_PET-MAD": {"H* + I*": 22}, "adsorption_energy_eV": {"reaction": "HI(g) → HI*", "rev-vdW-DF2": -0.62, "r²SCAN+rVV10": -0.76, "optB88-vdW": -0.59, "RPBE": -0.1, "range": "0.66 eV, 128% of their mean size (0.17 eV without RPBE)", "signs": "agree"}, "desorption": {"about": "Whole, by detailed balance with an ideal gas, assuming that every collision sticks with no barrier, on 15 sites a nm². It may react sooner. The adsorbate's atoms vibrate harmonically on a rigid slab, with imaginary modes and those under 50 cm⁻¹ raised to that, which understates the entropy of what is loosely bound.", "°C": [200, 300, 400], "rev-vdW-DF2_zero_point_change_on_adsorbing_eV": 0.03, "free_energy_of_adsorption_at_10_Pa_eV": {"rev-vdW-DF2": [0.46, 0.68, 0.89], "r²SCAN+rVV10": [0.33, 0.54, 0.76], "optB88-vdW": [0.49, 0.71, 0.92]}, "log10_rate_constant_per_s": {"rev-vdW-DF2": [8.8, 9.8, 10.5], "r²SCAN+rVV10": [7.3, 8.6, 9.4], "optB88-vdW": [9.1, 10.0, 10.7], "range": [1.8, 1.4, 1.3]}, "unbound_at_this_structure_or_too_weakly_bound_for_a_rate_in": ["RPBE"]}, "in_rev-vdW-DF2": {"bonded": "I to 1 Ir", "bonds_to_the_slab_Å": {"I1–Ir(s)": [2.72]}, "own_bonds_Å": {"I1–H2": 1.66}, "bader_charge_e": 0.17, "bader_charges_e": {"I1": 0.23, "H2": -0.06}, "work_function_eV": {"clean": 5.22, "with_it": 4.56}, "d_band_centre_of_the_bonded_atoms_when_clean_eV": -1.69, "largest_move_of_a_slab_atom_Å": 0.11, "wavenumbers_cm-1": "23 35 101 161 429 2004", "poses_and_their_eV_above_it_on_the_structures_mesh": [["I to 1 Ir", 0.0], ["I to 1 Ir", 0.04]], "structure_Å": "I1 0.00 0.00 2.58; H2 -0.91 -1.29 3.07; Ir(s) -0.12 -0.17 -0.14"}, "run_times": ["a search for a fragment's poses with the learned potential PET-MAD (66 atoms): 92 s on 16 vCPUs (AMD EPYC).", "relaxations with a learned potential, and not DFT (66 atoms): 5 s on one shared H100.", "rev-vdW-DF2 relaxation of a slab, 5 runs (64 to 66 atoms): 18 to 129 s each on 16 vCPUs (AMD EPYC, Intel Xeon).", "rev-vdW-DF2 single point on a slab, with a search for lower electronic states, 3 runs (64 to 66 atoms): 18 to 231 s each on 16 vCPUs (AMD EPYC).", "r²SCAN+rVV10 single point on a slab, with a search for lower electronic states, 2 runs (64 to 66 atoms): 67 to 116 s each on 16 vCPUs (AMD EPYC).", "optB88-vdW single point on a slab, with a search for lower electronic states, 2 runs (64 to 66 atoms): 24 to 42 s each on 16 vCPUs (AMD EPYC).", "RPBE single point on a slab, with a search for lower electronic states, 2 runs (64 to 66 atoms): 18 to 32 s each on 16 vCPUs (AMD EPYC, Intel Xeon).", "rev-vdW-DF2 force constants of an adsorbate by finite differences in the DFT code (66 atoms): 136 s on 16 vCPUs (AMD EPYC)."]}